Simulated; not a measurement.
{"formula": "Ca2Au", "space_group": "C2/m", "property": "optical response and colour of a metal", "method": {"name": "r²SCAN", "program": "dft", "known_error": "In our tests on 21 metals, its reflectance near 633 nm missed the measured one by 4 percentage points in the median, but by 19 to 28 in copper, TiN and AuAl₂, and in an earlier test by 38 in VN."}, "notes": ["The spectrum is that of independent particles, without local fields or spin–orbit coupling. The free electrons' damping isn't calculated, but taken as 0.1 eV. The transitions between bands are smeared by 0.1 eV, and their lifetimes, which would smooth peaks and dips, are left out.", "A reflectance is a flat surface's at normal incidence, and the colour is that of its mirror reflection in daylight. They and ε are means over polarisations. The film is free-standing and has that mean ε, and the sunlight is AM1.5G. The sphere is far smaller than the wavelength, and a value for a range is a mean over photon energy.", "r²SCAN puts the filled d bands of Au too high, so any transitions from them begin too low, in a true metal by some tenths of an eV.", "The lowest plasmon is taken as the first energy at which ε₁ rises through zero with an ε₂ under 2, or under 5 if that zero is sharp. The strongest peak of energy loss can lie far higher."], "values": {"unscreened_plasma_energy_of_free_electrons_eV": 3.87, "least_unscreened_plasma_energy_over_polarisations_eV": 3.43, "polarisation_of_plasmon_and_onset": "in the direction in which the crystal conducts best", "lowest_plasmon_eV": 2.93, "interband_onset_eV": null, "width_of_clear_window_above_plasmon_eV": 0.0, "reflectance_percent": {"450 nm": 60, "550 nm": 70, "633 nm": 73, "650 nm": 73}, "permittivity_at_633_nm": {"ε1": -9.3, "ε2": 6.7}, "interband_ε2": {"0.5 eV": 58, "0.75 eV": 51, "1 eV": 29, "1.25 eV": 18, "1.5 eV": 12, "2 eV": 6.1, "3 eV": 2.3, "5 eV": 3.4}, "plasmonic_quality_−ε1/ε2_at_633_nm": 1.4, "colour_CIELAB": {"L*": 87, "a*": -2, "b*": 10, "C*": 10}, "sunlight_absorbed_by_an_opaque_piece_percent": 29, "daylight_through_a_10_nm_film_percent": 55, "width_of_hyperbolic_range_eV": 0.0, "absorption_of_a_small_sphere_in_water_um2_per_um3": {"400 to 700 nm": 61, "700 to 1350 nm": 5.2}, "mean_interband_ε2_from_800_to_2500_nm": 32}, "structure": {"cell": {"a": 13.002, "b": 4.035, "c": 8.694, "beta": 125.58}, "sites": [["Ca", "4i", 0.0818, 0, 0.384], ["Ca", "4i", 0.3272, 0, 0.9197], ["Au", "4i", 0.3769, 0, 0.3128]], "relaxed_in": "r²SCAN", "starting_structure": "a calculated one from the Alexandria database"}, "ground_state": {"method": "r²SCAN", "program": "dft", "energy_above_hull_meV_per_atom": 35, "magnetic_order": "none"}, "notes_on_the_results": {"notes": ["The free electrons' plasma energy is 3.87 eV (4.5 perpendicular to the bc plane, 3.5 along b and 3.4 along c). The plasmon is given for light polarised in the direction in which the crystal conducts best. With the transitions between bands, the lowest plasmon lies at 2.93 eV, where that polarisation's ε₁ rises through zero and ε₂, with the free electrons' part, is 2.1. With such a loss a zero counts only if its width is under a fifth of its energy, and this one's width is 0.41 eV.", "Up to 8 eV, the mean ε₂ of the transitions between bands has local peaks of 3.1 at 3.7 eV and 3.9 at 5.9 eV. For light polarised in the direction in which the crystal conducts best, the ε₂ of the transitions between bands is already over 1 at 0.3 eV, the lowest energy that is looked at, so no onset is given. It is over 1 at the plasmon, so no clear window, in which it would stay under 1, opens there.", "At 633 nm, by axis, ε is −10 + 6.8i at 6° from c, −9.2 + 3.9i nearly perpendicular to the bc plane and −8.6 + 9.3i along b. Depending on the polarisation, the reflectance runs from 66 to 80%, a contrast of 14 points.", "Between 0.5 and 5 eV, a small sphere of it in water absorbs with its most prominent peak at 2.80 eV, where its cross-section for each volume is 116 μm² per μm³ and ε is −3.6 + 2.1i for the polarisation that absorbs most. The sphere's plasmon needs ε₁ near −3.5 and a small ε₂.", "From 3.35 eV to 5.21 eV, ε₁ is negative for one polarisation and positive for another, and that is the widest of several such stretches. But to count as hyperbolic it has to be larger in size than ε₂ in both, and no such range is 0.05 eV wide. Within that stretch it comes nearest at 4.00 eV, where ε is −1.3 + 3.9i at 50° from c and 0.65 + 1.7i along b.", "The remaining notes are on the crystal's structure and ground state.", "Another structure of this formula, one from Alexandria in space group Pnma, lies 30 meV per atom below the crystal."]}, "run_times": {"this_property": ["r²SCAN single point with independent-particle optics (6 atoms, 375 k-points, 111 bands, k·p interpolation between the k-points): 97 s on 4 vCPUs (Intel Xeon)."]}}